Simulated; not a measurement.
{"formula": "La2O2(SO4)", "space_group": "C2/c", "property": "point defect", "of": {"defect": "F on O's site", "site": ["O", "8f", 0.2473, 0.4869, 0.6236]}, "method": {"name": "HSE06 supercell at one k-point, with the atoms held where r²SCAN left them after a search in PBEsol, and corrected for its size", "program": "VASP 6.6.1, with our DFT code for the band gap and the permittivities, and pydefect 0.10.1 for the correction", "known_error": "Twenty donors' levels were 0.13 eV from measured ones on average, but the eight deeper than 0.1 eV were 0.3 off and the worst 1.2."}, "notes": ["Only the nearest neighbours are listed, so longer bonds may be left out.", "The remaining notes are on the crystal's structure and ground state.", "The gap in r²SCAN is typically 20 to 30% too narrow, by our tests."], "caution": "Some of these results are doubtful; see the notes after them.", "values": {"host_band_gap_eV": 6.79, "stable_charges": [1, 0, -1], "transition_levels": [{"charges": "+1/0", "above_valence_band_eV": 6.0, "below_conduction_band_eV": 0.79}, {"charges": "0/-1", "above_valence_band_eV": 6.4, "below_conduction_band_eV": 0.39}]}, "structure": {"cell": {"a": 14.409, "b": 4.288, "c": 8.389, "beta": 107.05}, "sites": [["La", "8f", 0.1673, 0.0057, 0.0836], ["S", "4e", 0, 0.442, 0.25], ["O", "8f", 0.001, 0.2387, 0.3941], ["O", "8f", 0.0888, 0.3657, 0.7931], ["O", "8f", 0.2473, 0.4869, 0.6236]], "relaxed_in": "r²SCAN", "starting_structure": "a calculated one from the Materials Project"}, "ground_state": {"method": "r²SCAN", "program": "our DFT code", "energy_above_hull_meV_per_atom": 0, "magnetic_order": "none"}, "notes_on_the_results": {"notes": ["Charges from +1 to −1 were calculated, in a supercell of 72 atoms whose images lie 9.6 Å apart. There, at one mean-value k-point, away from Γ, VASP relaxed 13 defect structures with PBEsol, and then, with r²SCAN, the best at each charge that the defect held. A relaxation stops, often at its first step in the second functional, once it is predicted to gain under 4 meV more in the first or 8 meV in the second, and that gain is counted. One that runs out of steps may have up to 50 meV left. The size correction (after Kumagai and Oba) uses a static permittivity of 10.3 to 17.3 by axis. Of three sites it is on the one that is lowest at a charge of +1, by 2.21 and 2.23 eV in PBEsol. Its other charges were started only there, and on another site its levels may differ.", "VASP then ran HSE06 on three of the defect's structures and on the perfect cell, with the atoms held. Those are the states that were stable in r²SCAN or might become so, and the hybrid hasn't tested any other charge. The valence-band top is the perfect cell's highest level, moved by r²SCAN's step from its k-point to the true top, and the gap of 6.8 eV is HSE06's by our DFT code.", "As the Fermi level rises through the gap, the defect's charge goes from +1 to 0, then −1. (+1/0) lies 6.00 eV above the valence-band top and 0.79 eV below the conduction-band bottom. (0/−1) lies 6.40 eV above the valence-band top and 0.39 eV below the conduction-band bottom.", "Counting from the valence-band top, the study from r²SCAN's energies, in the same gap, has (+1/0) at 5.77 eV; (0/−1) at 6.26 eV.", "At a charge of +1, it has 4 La at 2.51 to 2.54 Å and 7 O at 2.74 to 3.06 Å, where O had 4 La at 2.38 to 2.44 Å and 7 O at 2.78 to 3.10 Å. At a charge of 0, with one unpaired electron and 70% of the atoms' spin on two La, it has 4 La at 2.36 to 2.62 Å and 3 O at 2.84 to 2.96 Å, where O had 4 La at 2.38 to 2.44 Å and 1 O at 2.78 Å, and lies 0.4 Å off the site. At a charge of −1, it has 4 La at 2.29 to 2.67 Å and 2 O at 2.77 to 2.80 Å, where O had 4 La at 2.38 to 2.44 Å and 1 O at 2.78 Å (of which 1 O is now 3.08 Å away), and lies 0.6 Å off the site.", "Much of the conduction-band bottom lies on La, whose 4f levels r²SCAN misplaces, so the defect's levels are less sure than usual.", "HSE06 often makes so wide a gap too narrow, by a few tenths of an eV or, in the widest, by over 2 eV, so levels may lie further from one edge or both than is given, and one just inside the true gap may be missed."]}, "run_times": {"this_property": ["Our DFT code, r²SCAN single point (18 atoms, 36 k-points): 9 s on 4 vCPUs (AMD EPYC).", "Our DFT code, HSE06 single point with band energies (18 atoms, 30 k-points, bands at 3 k-points): 90 s on 16 vCPUs (AMD EPYC).", "Our DFT code, r²SCAN single point with band energies (18 atoms, 80 k-points, bands at 4 k-points): 16 s on 4 vCPUs (AMD EPYC).", "Our DFT code, r²SCAN DFPT Γ-point phonons, permittivity and Born charges with their ground state (18 atoms, 36 k-points, further k-points of its own for the field's response): 34 s on 16 vCPUs (AMD EPYC).", "pydefect, finite-size charge corrections, 14 runs: 2 to 3 s each on 4 vCPUs, summing to 38 s.", "Its runs, timed or not, include those on the perfect crystal, and the semilocal search for the defect's structures."]}}